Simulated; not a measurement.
{"formula": "RbBiSiS4", "space_group": "P2_1/c", "property": "Bader charges", "method": {"name": "r²SCAN+rVV10, with Bader's analysis of the density", "program": "our DFT code", "known_error": "In our tests on over 100 crystals, our DFT code's and VASP's mean charges of an element differed by 0.01 e in the median, and by about 0.3 e at most, in perchlorates, where our DFT code's match a calculation with all the electrons."}, "notes": ["Sites are numbered by element in the order of the structure's list, and are given only where an element's atoms differ by 0.05 e or more.", "A Bader charge is not an oxidation state: in a salt it's usually smaller, and in an alloy it also counts how the atoms share the space.", "Our own script averages the atoms' charges, and gives any maximum of the density on a bond between two like atoms of a non-metal or metalloid to those atoms.", "The values leave out spin–orbit coupling.", "The remaining notes are on the crystal's structure and ground state.", "Without spin–orbit coupling, the gap in r²SCAN+rVV10 of a compound of Pb, Bi or Po can be far wider than the real one, as it is in PbTe and Bi₂Te₃.", "With spin–orbit coupling a gap in r²SCAN+rVV10 is usually too narrow, so it needn't be nearer the real one than the gap without."], "values": {"mean_charges_e": {"Rb": 0.84, "Bi": 1.44, "Si": 2.7, "S": -1.25}, "charges_of_unlike_sites_e": {"S1": -1.29, "S2": -1.21, "S3": -1.25, "S4": -1.23}, "mean_basin_volumes_Å3": {"Rb": 28.2, "Bi": 21.7, "Si": 5.5, "S": 31.9}}, "structure": {"cell": {"a": 6.47, "b": 6.731, "c": 17.745, "beta": 108.33}, "sites": [["Rb", "4e", 0.219, 0.2534, 0.4655], ["Bi", "4e", 0.2617, 0.2051, 0.2226], ["Si", "4e", 0.2971, 0.7304, 0.8412], ["S", "4e", 0.0944, 0.7555, 0.414], ["S", "4e", 0.0978, 0.685, 0.7205], ["S", "4e", 0.4775, 0.5065, 0.1351], ["S", "4e", 0.4914, 0.509, 0.3557]], "relaxed_in": "r²SCAN+rVV10", "starting_structure": "a measured one from the Crystallography Open Database"}, "ground_state": {"method": "r²SCAN+rVV10", "program": "our DFT code", "energy_above_hull_meV_per_atom": 0, "magnetic_order": "none"}, "run_times": {"this_property": ["Our DFT code, r²SCAN+rVV10 single point with Bader charges (28 atoms, 60 k-points): 30 s on 16 vCPUs (AMD EPYC)."]}}